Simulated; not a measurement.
{"formula": "Pt6CuGa2", "space_group": "P4_2/mnm", "property": "orbital make-up of the electronic states", "method": {"name": "r²SCAN, with Löwdin's projections of the states", "program": "our DFT code", "known_error": "In our tests on 61 crystals, our DFT code and VASP agreed within 0.05 eV on a centre and 1 point on a share nine times in ten, but another choice of orbitals often changes a share by 10 to 60% of itself, and typically moves a centre by 0.1 eV, or by 0.3 for an early metal's d and 0.7 for a metal's p."}, "notes": ["Our DFT code projects the states on free atoms' orbitals, made orthogonal by Löwdin's method, and our own script averages over energy, so counts and shares are approximate.", "A shell's centre is the mean energy of the middle 80% of its filled states, over all its element's atoms, and its marks are the means around their 10% and 90% points. Its count includes its share of the bonds, so a formally empty shell has one too.", "Energies are from the Fermi level, and states are counted down to −12 eV, or −17 for Ga 4s and Ga 4p. A shell may have gaps between its marks, so its centre is a mean and needn't be a level. Weight in a distant band can pull a mark far out, and the centre too.", "Densities of states are of both spins, and are converged to about 5%, except beside narrow peaks and in dips. Those at the Fermi level are averaged over about 0.1 eV, so beside a steep edge they take in its tail.", "The rest of the states lies in shells that aren't named, such as most elements' outer s, or in no orbital, as between the atoms. Most metals' empty p shells aren't projected on, so their neighbours' counts and shares take in part of that weight.", "These states are calculated without spin–orbit coupling, which would split Pt 5d."], "values": {"filled_shells": {"Pt 5d": {"electrons_per_atom": 9.0, "centre_eV": -3.37, "lower_mark_eV": -5.9, "upper_mark_eV": -1.0}, "Cu 3d": {"electrons_per_atom": 9.7, "centre_eV": -2.58, "lower_mark_eV": -4.6, "upper_mark_eV": -1.0}, "Ga 4s": {"electrons_per_atom": 1.2, "centre_eV": -7.86, "lower_mark_eV": -9.8, "upper_mark_eV": -2.7}, "Ga 4p": {"electrons_per_atom": 2.3, "centre_eV": -4.78, "lower_mark_eV": -7.5, "upper_mark_eV": -1.4}}, "states_at_the_fermi_level_per_eV_per_atom": 0.61, "mean_states_per_eV_per_atom_in_ranges_from_the_fermi_level": {"−1.5 to 0 eV": 0.96, "−0.3 to 0 eV": 0.62, "0 to 0.3 eV": 0.45, "0 to 1.5 eV": 0.36}, "shares_at_the_fermi_level_percent": {"Pt 5d": 74, "Ga 4p": 9, "Cu 3d": 5, "Ga 4s": 2, "the rest": 10}, "states_at_the_fermi_level_per_eV_per_atom_of_its_element": {"Pt 5d": 0.68, "Cu 3d": 0.26, "Ga 4s": 0.067, "Ga 4p": 0.24}}, "structure": {"cell": {"a": 7.995, "c": 4.107}, "sites": [["Pt", "4f", 0.3646, 0.3646, 0], ["Pt", "8i", 0.0112, 0.3257, 0], ["Cu", "2a", 0, 0, 0], ["Ga", "4g", 0.3125, 0.6875, 0]], "relaxed_in": "r²SCAN", "starting_structure": "a calculated one from the Alexandria database"}, "ground_state": {"method": "r²SCAN", "program": "our DFT code", "energy_above_hull_meV_per_atom": 59, "magnetic_order": "none"}, "notes_on_the_results": {"notes": ["Within 1.5 eV of the Fermi level the density of states, per eV and atom and averaged over about 0.1 eV, is highest (1.35) at −1.40 eV. Within 1.5 eV of the Fermi level it is lowest (0.25) at the upper end of that range."]}, "run_times": {"this_property": ["Our DFT code, r²SCAN single point with density of states (18 atoms, 225 k-points, 1,296-point k-mesh for the density of states): 67 s on 16 vCPUs (Intel Xeon)."]}}